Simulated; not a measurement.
{"formula": "Sc3O2Se2", "space_group": "C2/m", "property": "relaxed structure and formation energy", "method": {"name": "r²SCAN", "program": "dft", "known_error": "On compounds other than oxides and halides in our tests, it missed measured formation enthalpies by 0.06 eV per atom and volumes by 1.6% on average. Its competing phases and elements may have used any of our builds. Put on one zero, their energies agreed within 0.13 meV per atom in nine of ten, but about one magnetic run in fifty ended in another state."}, "notes": ["A learned potential took the relaxation's first steps, and DFT finished it. No distortion of lower symmetry was looked for, except any that an order of spins or orbitals brings, so the crystal may be unstable against one.", "The hull is built from a list of measured and predicted phases of these elements, in the same method. Most of those were relaxed by a learned potential and then loosely by DFT, which in a few left the potential's cell as it was.", "In our tests the cohesive energies of 22 transition metals missed by 0.4 eV per atom on average, and a compound carries its elements' errors in proportion.", "The states at the Fermi level are averaged over about 0.1 eV.", "A label such as Sc1 counts that element's sites, in the structure's order.", "The formation energy is relative to hcp Sc (ferromagnetic in r²SCAN, unlike the real metal; the moments lower that metal by about 40 meV per Sc atom), O₂ molecules and trigonal Se.", "Our list of phases has no other structure of this formula, so none was compared."], "structure": {"cell": {"a": 12.244, "b": 3.585, "c": 6.037, "beta": 115.36}, "sites": [["Sc", "2a", 0, 0, 0], ["Sc", "4i", 0.2424, 0, 0.709], ["O", "4i", 0.1716, 0, 0.3258], ["Se", "4i", 0.4027, 0, 0.1961]], "relaxed_in": "r²SCAN", "before_relaxation": {"source": "a calculated one from the Alexandria database", "space_group": "C2/m", "cell": {"a": 12.317, "b": 3.601, "c": 6.07, "beta": 115.2}, "sites": [["Sc", "2a", 0, 0, 0], ["Sc", "4i", 0.2443, 0, 0.7113], ["O", "4i", 0.1716, 0, 0.3256], ["Se", "4i", 0.4036, 0, 0.1983]]}}, "values": {"formation_energy_eV_per_atom": -2.775, "energy_above_hull_meV_per_atom": 78, "cohesive_energy_eV_per_atom": 6.04, "band_gap_eV": 0.0, "states_at_fermi_level_per_eV_per_atom": 0.49, "unenhanced_sommerfeld_coefficient_mJ_per_K2_per_mol_of_atoms": 1.16, "density_g_per_cm3": 4.51, "volume_Å3_per_atom": 17.1, "magnetic_order": "none", "dimensions_of_bonding": 3, "is_polar": false, "nearest_neighbours_Å": {"Sc–O": 2.09, "Sc–Se": 2.69}, "neighbours": {"Sc1": "2 O at 2.18 Å (180° apart) and 4 Se at 2.69 Å [ScO₂Se₄ octahedron, angles 84 to 96°]", "Sc2": "3 O (1 at 2.09 and 2 at 2.13 Å) and 3 Se at 2.75 Å [ScO₃Se₃ octahedron, angles 81 to 114°]", "O": "4 Sc (1 at 2.09, 2 at 2.13 and 1 at 2.18 Å)", "Se": "5 Sc (2 at 2.69 and 3 at 2.75 Å)"}, "shortest_distances_of_other_pairs_Å": {"Sc–Sc": 3.16}, "lowest_mixture_of_other_formulas": [{"formula": "Sc5Se6", "space_group": "C2/m", "share_of_atoms": 0.524, "formation_energy_eV_per_atom": -1.941, "structure_is_from": "Alexandria"}, {"formula": "Sc2O3", "space_group": "Ia-3", "share_of_atoms": 0.476, "formation_energy_eV_per_atom": -3.857, "structure_is_from": "the Materials Project"}], "energy_above_that_mixture_meV_per_atom": 78}, "notes_on_the_results": {"notes": ["Through its 2 O and 4 Se, Sc1 shares edges with 8 Sc, and corners with 6 Sc (Sc–O/Se–Sc 141 to 167°). Through its 3 O and 3 Se, Sc2 shares edges with 9 Sc, and corners with 3 Sc (Sc–O/Se–Sc 141 to 167°).", "No lower state came from starting with parallel or opposed spins."]}, "run_times": {"relaxation_and_ground_state": ["The learned potential PET-MAD, first guess at the structure, which DFT may not use (7 atoms): 15 s on 4 vCPUs (AMD EPYC).", "r²SCAN single point, 7 runs (7 atoms): from 9 s (80 k-points, spin-polarised) to 19 s (288 k-points, spin-polarised, light settings) on 4 vCPUs (AMD EPYC), summing to 92 s.", "r²SCAN single point, 5 runs: from 9 s (7 atoms, 768 k-points) to 16 s (14 atoms, 150 k-points, spin-polarised, light settings) on 16 vCPUs (AMD EPYC), summing to 62 s.", "r²SCAN relaxation (7 atoms, 324 k-points, 6 steps): 10 s on 16 vCPUs (AMD EPYC).", "r²SCAN single point with band energies (7 atoms, 384 k-points, bands at 483 k-points): 12 s on 16 vCPUs (AMD EPYC).", "Together these used 30 vCPU-minutes."]}}